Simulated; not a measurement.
{"formula": "In3GaO6", "space_group": "R-3", "property": "doping limits", "method": {"name": "r²SCAN supercells of the charged native defects, at one k-point, corrected for their size, and set against HSE06's band edges", "program": "VASP 6.6.1, with our DFT code for the band edges and the permittivity, and pydefect 0.10.1 for the correction", "known_error": "Where two crystals' limits differed by 0.75 eV or more, the one with the lower value had reached the higher measured carrier density in 26 of 26 p-type pairs, mostly against three oxides, and 36 of 47 n-type ones, and in wide gaps the limits can be too hopeful by 0.7 eV or more."}, "notes": ["The limits are from vacancies of In, Ga and O; interstitial In, Ga and O; the antisites O on Ga, O on In, Ga on O, In on O, Ga on In and In on Ga. Net charges are in brackets, with any spin. With its electrons paired, each is taken at its usual charges, or, if it has none, at growing charges of both signs, up to one that is too great for it, and beyond 4 only as far as its ions' full charges lead. Unpaired electrons are tried where one of those states has a level for them. A listed state needn't be the defect's stable one anywhere in the gap, and at a high charge may include carriers that the host traps beside it. The supercell has 80 atoms, and its images lie 10.6 Å apart. There, at one mean-value k-point, away from Γ, VASP relaxed 101 defect structures with PBEsol, and then, with r²SCAN, each defect's best at each charge that it held. A relaxation stops, often at its first step in the second functional, once it is predicted to gain under 4 meV more in the first or 8 meV in the second, and that gain is counted. One that runs out of steps may have up to 50 meV left. The size correction (after Kumagai and Oba) uses a static permittivity of 10.4 to 11.8 by axis.", "A limit is the Fermi level at which the first of these native defects costs nothing, and says nothing of whether a dopant dissolves or is shallow.", "The remaining notes are on the crystal's structure and ground state.", "The gap of an oxide of Zn, Cd, In or tetravalent Sn in r²SCAN is often half the real one."], "caution": "Some of these results are doubtful; see the notes after them.", "values": {"host_band_gap_eV": 3.0, "p_type_limit_above_valence_band_eV": 1.1, "n_type_limit_below_conduction_band_eV": -1.77, "growth_for_these_limits": "the best for each doping"}, "structure": {"cell": {"a": 8.94, "c": 10.578}, "sites": [["In", "18f", 0.0426, 0.2667, 0.2067], ["Ga", "3a", 0, 0, 0], ["Ga", "3b", 0, 0, 0.5], ["O", "18f", 0.0241, 0.2036, 0.4026], ["O", "18f", 0.0268, 0.185, 0.883]], "relaxed_in": "r²SCAN", "starting_structure": "a calculated one from the Alexandria database"}, "ground_state": {"method": "r²SCAN", "program": "our DFT code", "energy_above_hull_meV_per_atom": 20, "magnetic_order": "none"}, "notes_on_the_results": {"notes": ["Aligned by the mean electrostatic potential, HSE06's valence-band top lies 0.74 eV below r²SCAN's, and its conduction-band bottom 0.22 eV above r²SCAN's, whose gap is 2.03 eV with the supercell's settings. The chemical potentials are bounded by the crystal's competing phases, calculated in our DFT code with r²SCAN at 0 K, and by O₂ at 1000 K and 1 bar, with free energies from CODATA and the NIST-JANAF tables. Any lower form of its own formula is ignored. These energies put the crystal 20 meV per atom above its competing phases of other formulas, which is within the functional's error, so it is taken as level with them, which narrows the chemical potentials' range or fixes them.", "p-type limit: 1.10 eV, counted from the valence-band top into the gap. With the Fermi level there, the O vacancy (2+) costs nothing. This is with chemical potentials, counted from the elements at 0 K, of −2.98 eV for In, −3.58 eV for Ga and −1.10 eV for O, in equilibrium with O₂ gas at 1000 K and 1 bar, solid In₂O₃ from the Materials Project and solid InGaO₃ from the Materials Project.", "In that growth, with the Fermi level at the valence-band top, the formation energies, in the order in which the donors would pin it, are −2.19 eV for the O vacancy (2+), −2.37 eV for interstitial Ga (3+), −2.60 eV for Ga on O (5+), −1.37 eV for interstitial In (3+), −0.83 eV for In on O (5+), −0.52 eV for Ga on O (4+, spin 1/2), −0.01 eV for In on O (4+, spin 1/2), 0.95 eV for In on O (3+), 1.10 eV for Ga on O (3+), 0.51 eV for the O vacancy (+, spin 1/2), 2.38 eV for interstitial In (2+, spin 1/2), 2.67 eV for interstitial Ga (2+, spin 1/2), 4.93 eV for O on In (2+, spin 3/2), 5.10 eV for interstitial Ga (+), 5.57 eV for O on In (+, spin 1), 5.58 eV for interstitial In (+) and 6.88 eV for O on Ga (+). For a lower form of In on O (5+) there is only a rough estimate from PBEsol, by which it would pin the Fermi level later. Around the O vacancy (2+), its nearest Ga (at first 2.01 Å away) moves about 0.25 Å outwards, and its 3 nearest In (at first 2.13 to 2.25 Å away) move about 0.2 Å outwards.", "n-type limit: −1.77 eV, counted from the conduction-band bottom into the gap, and so inside the band. Only with the Fermi level there would the In vacancy (3−) cost nothing. This is with chemical potentials, counted from the elements at 0 K, of 0.00 eV for In, −0.60 eV for Ga and −3.08 eV for O, in equilibrium with elemental In, solid In₂O₃ from the Materials Project and solid InGaO₃ from the Materials Project.", "In that growth, with the Fermi level at the conduction-band bottom, the formation energies, in the order in which the acceptors would pin it, are 5.31 eV for the In vacancy (3−), 5.85 eV for the Ga vacancy (3−), 4.61 eV for interstitial O (2−), 10.98 eV for O on In (4−, spin 1/2), 6.40 eV for the In vacancy (2−, spin 1/2), 6.82 eV for the Ga vacancy (2−, spin 1/2), 10.28 eV for O on In (3−), 10.82 eV for O on Ga (3−), 9.85 eV for O on In (2−, spin 1/2), 5.13 eV for interstitial O (−, spin 1/2), 10.89 eV for O on Ga (2−, spin 1/2), 10.38 eV for O on In (−) and 11.36 eV for O on Ga (−). Where a defect costs more at a greater charge, by these energies it never takes that charge with the Fermi level in the gap. Around the In vacancy (3−), its 6 nearest O (at first 2.13 to 2.25 Å away) move by 0.1 to 0.4 Å outwards.", "HSE06 often falls short in a gap this wide. DD-RSH-CAM, a hybrid whose exact exchange follows the crystal's screening in r²SCAN, puts the band edges 4.1 eV apart, by our DFT code and without spin–orbit coupling. In oxides that is often 0.5 eV or more too wide. With its edges in place of HSE06's, the same defects would give a p-type limit of 2.00 eV and an n-type limit of −1.58 eV. In our tests on four oxides and nitrides, published n-type limits lay within about 0.2 eV of DD-RSH-CAM's, and three p-type ones between the two hybrids'.", "O on Ga (3+), O on Ga (2+) and O on In (3+) are left out, since each doesn't hold that charge here, and takes electrons from the valence band or from distant atoms. Ga on O (+), In on O (+), In on O (2+), O on Ga (5−), O on Ga (4−), O on In (5−), Ga on O (−), Ga on In (2−), Ga on In (−), In on O (−), In on Ga (2−) and In on Ga (−) are left out, since each doesn't hold that charge here, and gives electrons to the conduction band or to distant atoms. Whether a defect holds a charge was tested only in PBEsol or r²SCAN, so a state that is left out might be held with the Fermi level between r²SCAN's band edge and HSE06's. The n-type limit lies beyond r²SCAN's own band edge, so such a state could pin the Fermi level sooner. A hole or an electron in a wide orbital that is made of a band's own states is taken to move with that band's edge from r²SCAN to HSE06. The formation energies above include that change, which is 0.22 eV for interstitial Ga (2+, spin 1/2), 0.44 eV for interstitial In (+) and 0.22 eV for interstitial In (2+, spin 1/2). Far inside a band, a charge state that wasn't calculated can form first. So may one that the defect doesn't hold at the band's edge. Such a limit can therefore be too hopeful, by up to about 1 eV."]}, "run_times": {"this_property": ["Our DFT code, r²SCAN single point (20 atoms, 54 k-points): 14 s on 4 vCPUs (Intel Xeon).", "Our DFT code, HSE06 single point with band energies (20 atoms, 54 k-points, bands at 2 k-points): 84 s on 16 vCPUs (AMD EPYC).", "Our DFT code, r²SCAN single point with band energies (20 atoms, 81 k-points, bands at 4 k-points): 14 s on 4 vCPUs (AMD EPYC).", "Our DFT code, r²SCAN DFPT Γ-point phonons, permittivity and Born charges with their ground state (20 atoms, 54 k-points, further k-points of its own for the field's response): 79 s on 16 vCPUs (AMD EPYC).", "pydefect, finite-size charge corrections, 135 runs: 2 to 3 s each on 4 vCPUs, summing to 5.2 min.", "Our DFT code, r²SCAN DFPT permittivity and Born charges with their ground state (20 atoms, 54 k-points, further k-points of its own for the field's response): 44 s on 16 vCPUs (AMD EPYC).", "Our DFT code, RPA@r²SCAN dielectric matrix at one q-point with its ground state (20 atoms, 4 k-points, 1,018 empty bands, 150 eV screening cutoff): 20 s on 16 vCPUs (AMD EPYC).", "Our DFT code, DD-RSH-CAM single point (20 atoms, 54 k-points): 71 s on 16 vCPUs (AMD EPYC).", "Our DFT code, DD-RSH-CAM's screened stand-in single point with band energies (20 atoms, 54 k-points, bands at 2 k-points): 1.7 min on 16 vCPUs (AMD EPYC).", "Its runs, timed or not, include those on the perfect crystal, and any on an element, but not those behind its hull of competing phases."]}}